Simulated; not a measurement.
{"formula": "Li6OsN4", "space_group": "P4_2/nmc", "property": "a calculation that gave no result", "of": {"calculation": "magnetocrystalline anisotropy", "settings": {"functional": "r2SCAN", "self-consistent": false}}, "method": {"name": "magnetocrystalline anisotropy, for the crystal as relaxed in r²SCAN", "program": "dft"}, "notes": ["The remaining notes are on the crystal's structure and ground state.", "With spin–orbit coupling a gap in r²SCAN is usually too narrow, so it needn't be nearer the real one than the gap without.", "The magnetic orders were compared without spin–orbit coupling, which is strong on Os, and can change which is lowest.", "r²SCAN can choose the wrong magnetic order, or give one to a crystal that really has none."], "caution": "The crystal's structure or ground state is in some doubt; see the notes after the results.", "structure": {"origin_choice": 2, "cell": {"a": 6.647, "c": 4.854}, "sites": [["Li", "4d", 0.25, 0.25, 0.155], ["Li", "8f", 0.5358, 0.4642, 0.25], ["Os", "2a", 0.75, 0.25, 0.75], ["N", "8g", 0.25, -0.0038, 0.4414]], "relaxed_in": "r²SCAN", "starting_structure": "a calculated one from the Materials Project"}, "ground_state": {"method": "r²SCAN", "program": "dft", "energy_above_hull_meV_per_atom": 0, "magnetic_order": "antiferromagnetic"}, "notes_on_the_results": {"notes": ["The anisotropy is not settled, since the spins' response to spin–orbit coupling could not be solved in second variation. Self-consistent runs, which don't need that response, weren't made.", "The remaining notes are on the crystal's structure and ground state.", "Without a U, the gap in r²SCAN of a compound with moments on an open d shell can be several times too narrow."]}, "run_times": {"this_calculation": ["r²SCAN single point with force-theorem magnetic anisotropy, stopped by an error (44 atoms, 32 k-points, spin-polarised): 55 s on 16 vCPUs (Intel Xeon).", "r²SCAN single point (44 atoms, 32 k-points, spin-polarised): 23 s on 16 vCPUs (Intel Xeon).", "pymatgen, Ewald sums of magnetic dipoles: 2 s on 4 vCPUs (AMD EPYC).", "Together these used 21 vCPU-minutes."]}}